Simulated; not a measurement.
{"formula": "La2Zr2O7", "space_group": "Fd-3m", "property": "the elastic constants, and the bulk, shear and Young's moduli", "method": {"name": "small strains, starting from the crystal as relaxed in vdW-DF-cx", "program": "VASP 6.6.1", "run_in": "vdW-DF-cx", "as_run": ["VASP strained the relaxed crystal, in vdW-DF-cx."], "in_general": "The cell is strained slightly along each independent direction, its atoms are relaxed, and the elastic constants are read from the stresses, in the ground state's own method and magnetic order. The moduli are Hill's means for a dense polycrystal at 0 K. They say how a perfect crystal gives at first, and nothing of when it yields or breaks. Our DFT code, VASP or ABINIT gives the forces and stresses, and our own scripts fit the constants to them. Outside our DFT code they also relax the atoms, and they correct VASP's stress for its cutoff."}, "notes": ["VASP strained the relaxed crystal, in vdW-DF-cx."], "values": {"bulk_modulus_in_GPa": 168, "shear_modulus_in_GPa": 87, "Young's_modulus_in_GPa": 222}, "structure": {"origin_choice": 2, "cell": {"a": 10.762}, "sites": [["La", "16c", 0, 0, 0], ["Zr", "16d", 0.5, 0.5, 0.5], ["O", "8a", 0.125, 0.125, 0.125], ["O", "48f", 0.4173, 0.125, 0.125]], "relaxed_in": "vdW-DF-cx", "starting_structure": "a measured one from the Crystallography Open Database"}, "notes_on_the_results": {"notes": ["Elastic constants in GPa (atoms relaxed under strains of about 1%): C₁₁ = 275, C₁₂ = 114, C₄₄ = 91.0.", "A polycrystal, by Hill's mean: bulk modulus 168 GPa, shear modulus 86.8 GPa, Young's modulus 222 GPa, Poisson's ratio 0.28."]}, "run_times": {"this_calculation": ["The learned potential PET-OMat, finite-difference Hessian to precondition DFT's relaxation, 2 runs (22 atoms): 13 to 14 s each on 4 vCPUs (AMD EPYC).", "VASP, vdW-DF-cx relaxation in a fixed cell for the elastic constants, 2 runs (22 atoms, 4×4×4 k-mesh): 11 min (3 steps) and 28 min (2 steps) on 32 vCPUs (AMD EPYC).", "Together these used 21 vCPU-hours."]}}